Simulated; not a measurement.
{"subject": "Segregation of Mg to the coincidence interface of Cu(111) with bcc Ta(110)", "series": ["Guests at the coincidence interface of Cu(111) with bcc Ta(110), in which the guest changes", "Mg at the interfaces of Cu (fcc), in which the other material or the faces that meet changes"], "method": "Plane-wave PAW r²SCAN, at a cutoff of 450 eV, with no spin–orbit coupling, zero-point energy or entropy. The periodic cell has 138 sites and one guest for every 0.78 nm² of the interface, 8.8 Å from its images. Its size is fixed, and its second interface, whose atoms are held, is 14.7 Å away across the Cu. The learned potential PET-MAD proposed forms at the interface from 43 starts. r²SCAN relaxed 8 of those forms, mostly the likeliest to be lowest. The perfect crystal, in a cell of 108 sites, was searched likewise. The starts had the guest both on sites and in holes, and an atom that it replaces goes to the perfect crystal. A guest beside a vacancy wasn't tried, and a large one may lie lower there. Nor was it tried on the sites of the Ta or inside that, where it may lie lower. Relaxations ran to 0.015 eV/Å, looser than the program's default, on 5 k-points with a Gaussian smearing of 0.25 eV. Each energy is a single point on 31 k-points, at a smearing of 0.15 eV, with a search for lower electronic states, extrapolated to no smearing. In those the program solves a few k-points and interpolates to the rest, which isn't its default, and the search's trials take a coarser mesh. The other cells' meshes are about as dense. The other methods are such single points on r²SCAN's lowest structures, scaled to their own volume of Cu: PBEsol (360 eV, lengths × 0.9964) and RPBE (360 eV, lengths × 1.0269). Neighbours are an element's atoms up to 1.25 times as far as its nearest. A segregation energy is a form's energy less that of the guest's lowest form in the perfect crystal, so a negative one means that the interface binds it. Whether the guest would dissolve or precipitate isn't tested.", "known_errors": "In our tests on 6 cases at interfaces, twice the area moved the lowest segregation energy by 0.04 eV on average (8% of the mean size, and at most 0.11 eV), and the change in the work of separation by 0.07 eV on average (8% of the mean size, and at most 0.18 eV). Harder searches on other potentials found a form over 0.05 eV lower, in the bulk or at the interface, in none of 20 random cases, and on the faces in 4 of 20. None of those tests had a compound wire or SiO2. ", "lab_check": "Too few measurements could be compared to pass or fail our segregation energies at interfaces. Against the only one, a loosely measured enthalpy at Al's interface with Al₂O₃, r²SCAN bound the guest too weakly, by 57% of the measured size.", "clean_interface": {"method": "r²SCAN", "surface_cells_of_wire_and_partner": [14, 10], "angle_between_their_shortest_lattice_vectors_deg": 10.2, "wire_strain_percent": 0, "partner_principal_strains_percent": [3.1, -2.7], "wire_thickness_A": 14.7, "partner_thickness_A": 9.2, "wire_atoms_in_a_full_layer": 14, "wire_atoms_added_at_the_interface": 0, "wires_outer_layers": [{"atoms": 14, "spacing_from_the_partners_first_layer_A": 2.31}], "pairs_across_the_interface": {"Cu-Ta": {"shortest_A": 2.53, "within_3.62_A": {"pairs_per_nm2": 58.1, "mean_A": 2.99}}}, "work_of_separation_J_m2": 3.49, "work_of_parting_one_layer_within_the_wire_J_m2": 3.08, "found_by": "learned potentials' searches over translations and the number of the wire's atoms, with the lowest forms relaxed in r²SCAN. The orientation and termination were chosen, and the interface was kept sharp."}, "in_the_perfect_crystal": [{"form": "in place of Cu", "r²SCAN": {"site_without_the_guest": {"neighbours": "12 Cu at a mean 2.53 Å", "Voronoi_volume_A3": 11.4}, "guest_to_neighbours_A": {"Cu": [2.58, 2.58, 2.58, 2.58, 2.58, 2.58, 2.58, 2.58, 2.58, 2.58, 2.58, 2.58]}, "guest_Voronoi_volume_A3": 12.2, "largest_move_of_the_host_A": 0.05, "guest_Bader_charge_e": 1.59}}], "at_the_interface": [{"form": "in place of Cu, 3.1 Å from the plane", "such_places_per_nm2": 1.29, "r²SCAN": {"site_without_the_guest": {"neighbours": "12 Cu at a mean 2.56 Å", "Voronoi_volume_A3": 11.8}, "guest_to_neighbours_A": {"Cu": [2.55, 2.55, 2.57, 2.59, 2.59, 2.59, 2.61, 2.67, 2.67, 2.67, 2.68, 2.72]}, "guest_Voronoi_volume_A3": 12.7, "largest_move_of_the_host_A": 0.13, "guest_Bader_charge_e": 1.58, "segregation_energy_eV": -0.16}}, {"form": "in place of Cu, 3.2 Å from the plane", "such_places_per_nm2": 1.29, "r²SCAN": {"site_without_the_guest": {"neighbours": "12 Cu at a mean 2.56 Å", "Voronoi_volume_A3": 11.8}, "guest_to_neighbours_A": {"Cu": [2.56, 2.56, 2.57, 2.59, 2.59, 2.6, 2.61, 2.64, 2.64, 2.68, 2.71, 2.71]}, "guest_Voronoi_volume_A3": 12.7, "largest_move_of_the_host_A": 0.18, "guest_Bader_charge_e": 1.58, "segregation_energy_eV": -0.16}}, {"form": "in place of Cu, 3.2 Å from the plane", "such_places_per_nm2": 1.29, "r²SCAN": {"site_without_the_guest": {"neighbours": "12 Cu at a mean 2.55 Å", "Voronoi_volume_A3": 11.6}, "guest_to_neighbours_A": {"Cu": [2.56, 2.56, 2.57, 2.58, 2.58, 2.6, 2.6, 2.61, 2.62, 2.65, 2.66, 2.73]}, "guest_Voronoi_volume_A3": 12.5, "largest_move_of_the_host_A": 0.21, "guest_Bader_charge_e": 1.59, "segregation_energy_eV": -0.09}}, {"form": "in place of Cu, 3.2 Å from the plane", "such_places_per_nm2": 1.29, "r²SCAN": {"site_without_the_guest": {"neighbours": "12 Cu at a mean 2.54 Å", "Voronoi_volume_A3": 11.6}, "guest_to_neighbours_A": {"Cu": [2.54, 2.55, 2.56, 2.58, 2.59, 2.6, 2.6, 2.63, 2.64, 2.67, 2.67, 2.68]}, "guest_Voronoi_volume_A3": 12.5, "largest_move_of_the_host_A": 0.19, "guest_Bader_charge_e": 1.58, "segregation_energy_eV": -0.09}}, {"form": "in place of Cu, 3.2 Å from the plane", "such_places_per_nm2": 1.29, "r²SCAN": {"site_without_the_guest": {"neighbours": "12 Cu at a mean 2.54 Å", "Voronoi_volume_A3": 11.6}, "guest_to_neighbours_A": {"Cu": [2.55, 2.57, 2.58, 2.59, 2.59, 2.6, 2.61, 2.61, 2.61, 2.62, 2.64, 2.65]}, "guest_Voronoi_volume_A3": 12.4, "largest_move_of_the_host_A": 0.11, "guest_Bader_charge_e": 1.58, "segregation_energy_eV": -0.07}}, {"form": "in place of Cu, 3.2 Å from the plane", "such_places_per_nm2": 1.29, "r²SCAN": {"site_without_the_guest": {"neighbours": "12 Cu at a mean 2.54 Å", "Voronoi_volume_A3": 11.6}, "guest_to_neighbours_A": {"Cu": [2.56, 2.56, 2.57, 2.58, 2.58, 2.59, 2.6, 2.6, 2.63, 2.63, 2.64, 2.64]}, "guest_Voronoi_volume_A3": 12.4, "largest_move_of_the_host_A": 0.08, "guest_Bader_charge_e": 1.58, "segregation_energy_eV": -0.06}}, {"form": "in place of Cu, 1.0 Å from the plane (the roomiest site)", "such_places_per_nm2": 1.29, "r²SCAN": {"site_without_the_guest": {"neighbours": "9 Cu at a mean 2.60 Å and 4 Ta at a mean 2.98 Å", "Voronoi_volume_A3": 13.2}, "guest_to_neighbours_A": {"Cu": [2.54, 2.54, 2.56, 2.59, 2.63, 2.63, 2.66, 2.67, 2.77], "Ta": [2.8, 3.11, 3.2, 3.28]}, "guest_Voronoi_volume_A3": 14.0, "largest_move_of_the_host_A": 0.15, "guest_Bader_charge_e": 1.57, "segregation_energy_eV": 0.07}}, {"form": "in place of Cu, 3.4 Å from the plane (the tightest site)", "such_places_per_nm2": 1.29, "r²SCAN": {"site_without_the_guest": {"neighbours": "12 Cu at a mean 2.52 Å", "Voronoi_volume_A3": 11.2}, "guest_to_neighbours_A": {"Cu": [2.52, 2.54, 2.54, 2.54, 2.55, 2.57, 2.58, 2.58, 2.58, 2.59, 2.6, 2.64]}, "guest_Voronoi_volume_A3": 12.0, "largest_move_of_the_host_A": 0.16, "guest_Bader_charge_e": 1.58, "segregation_energy_eV": 0.1}}], "lowest_form": {"segregation_energy_eV": {"r²SCAN": -0.16, "PBEsol": -0.18, "RPBE": -0.21}, "agreement": "The methods agree on the sign. In r²SCAN, PBEsol and RPBE the interface binds the guest. They span 0.05 eV, or 24% of the largest."}, "cohesion": {"method": "The cell is parted between its two materials by 13 Å of vacuum, with a dipole correction, and relaxed. The change in the work of separation is the guest's energy on the faces less that in its lowest form at the interface (Rice and Wang's measure), so a positive one strengthens it and a negative one embrittles it. This is ideal brittle parting, with no plasticity, and it matters only as far as the guest gathers there. r²SCAN relaxed 3 of the potential's forms on the faces. The two materials stay joined at the cell's second interface.", "lab_check": "This sort missed its lab check, of the sign of a guest's effect on adhesion. With the guest in the lowest form that counted on either face, r²SCAN (in some cases r²SCAN+rVV10) had the right sign in 12 of 13 cases where it lowers a measured adhesion, and in 6 of 11 where it raises one (3 of 11 before we found values on oxides' faces unsound, and stopped counting them). With the guest kept on the wire's face those were 9 of 13 and 9 of 11. Most of the measurements are loose, and a bare face can be far more reactive than a real one.", "doubts": ["Some of these results are doubtful; see the notes after them."], "with_the_guest_on_the_face_of_the_wire": {"form": "in place of Cu, 0.6 Å beyond the outermost plane of the face of Cu", "r²SCAN": {"site_without_the_guest": {"neighbours": "9 Cu at a mean 2.52 Å"}, "guest_off_that_site_A": 0.55, "guest_to_neighbours_A": {"Cu": [2.63, 2.63, 2.64, 2.64, 2.64, 2.64, 2.93, 2.93, 2.95]}, "largest_move_of_the_host_A": 0.09, "guest_Bader_charge_e": 1.48, "change_in_work_function_eV": -0.19, "segregation_energy_eV": -0.58}, "change_in_work_of_separation_eV_per_guest": {"r²SCAN": -0.42, "PBEsol": -0.44, "RPBE": -0.13}, "at_this_coverage": {"r²SCAN": {"J_m2": -0.09, "percent_of_the_clean_work": -2.5}}, "agreement": "The methods agree on the sign. In r²SCAN, PBEsol and RPBE it lowers the work of separation of the interface. They span 0.31 eV, or 70% of the largest."}, "with_the_guest_on_the_face_of_the_other_material": {"form": "added, 2.3 Å beyond the outermost plane of the face of Ta", "r²SCAN": {"guest_to_neighbours_A": {"Ta": [2.9, 2.9, 3.2, 3.2]}, "largest_move_of_the_host_A": 0.05, "guest_Bader_charge_e": 0.99, "change_in_work_function_eV": -1.0, "segregation_energy_eV": -0.38}, "change_in_work_of_separation_eV_per_guest": {"r²SCAN": -0.21, "PBEsol": -0.15}, "at_this_coverage": {"r²SCAN": {"J_m2": -0.04, "percent_of_the_clean_work": -1.2}}}, "notes_on_the_results": {"doubts": ["The clean Cu parts more easily within itself, so this isn't where the joint would break, and its own atoms may also gain by staying on the other face."]}}, "structure": {"about": "The lowest form at the interface, relaxed in r²SCAN, in Å, from the guest outwards. The interface is normal to z.", "cell": [[7.585, 4.379, 0.0], [-2.528, 8.758, 0.0], [0.913, 1.747, 23.986]], "atoms": "Mg 0.00 0.00 0.00; Cu -1.29 -2.19 -0.12; Cu 1.32 -2.17 -0.25; Cu 1.28 2.23 -0.11; Cu -2.58 0.04 -0.15; Cu -1.28 2.24 -0.25; Cu -0.20 1.45 2.14; Cu 2.60 0.05 -0.13; Cu -1.43 -0.80 2.11; Cu -0.01 -1.43 -2.25; Cu 1.27 0.77 -2.23; Cu 1.53 -0.62 2.11; Cu -1.28 0.77 -2.27; Cu 0.19 -2.73 1.93; Cu -2.61 1.60 1.81; Cu 2.59 1.58 2.01; Cu -2.53 -1.41 -2.21; Cu 2.53 -1.39 -2.28; Cu 0.02 2.94 -2.30; Cu 1.12 3.60 1.98; Cu 2.63 -2.94 1.66; Cu 0.00 -4.28 -0.29; Cu -1.28 3.76 1.65; Cu -3.79 -2.14 -0.12; Ta 0.12 -0.84 4.28; Cu -3.86 -0.61 1.95; Cu -2.52 -2.99 1.97; Cu 0.03 4.39 -0.33; Cu 3.84 -2.15 -0.31; Cu 3.95 -0.81 1.84; Cu -3.80 2.27 -0.25; Cu -1.27 -3.59 -2.29; Cu 3.79 0.79 -2.24; Cu 1.29 -3.60 -2.33; Cu -3.79 0.79 -2.26; Cu 2.53 2.96 -2.23; Cu 1.24 -0.68 -4.30; Cu -2.51 2.98 -2.31; Cu -1.28 -0.68 -4.30; Cu 0.00 1.51 -4.34; Ta 1.20 1.79 4.29; Ta -2.11 0.89 4.24; Cu -2.50 -4.34 -0.22; Cu 2.50 4.42 -0.19; Cu 2.51 1.52 -4.30; Cu 0.00 -2.87 -4.34; Cu -2.53 1.53 -4.35; Cu -1.15 -4.98 1.85; Ta 3.43 0.06 4.23; Ta 2.41 -2.56 4.17; Ta -0.89 -3.46 4.21; Ta -1.08 3.52 4.17; Ta -3.15 -1.71 4.26; Cu -2.54 -2.86 -4.30; Cu -3.80 -0.67 -4.30; Cu 3.79 -0.67 -4.33; Cu 2.55 -2.85 -4.36; Cu 1.29 5.16 -2.33; Cu 1.28 3.71 -4.36; Cu -1.24 3.71 -4.37; Cu -0.02 0.06 -6.37; Ta 2.19 4.43 4.23; Cu 2.52 5.84 1.87; Ta -4.40 2.67 4.18; Ta -0.48 1.35 6.55; Cu -2.51 -5.77 -2.32; Cu -1.25 -5.04 -4.37; Ta 1.79 -0.41 6.54; Cu 2.50 0.05 -6.34; Cu -1.28 -2.14 -6.35; Cu -5.03 1.53 -4.38; Cu 1.26 -2.14 -6.38; Ta -1.49 -1.28 6.56; Cu -2.54 0.09 -6.37; Cu 1.26 2.26 -6.41; Cu -1.26 2.28 -6.43; Ta 0.78 -3.04 6.48; Ta 2.80 2.22 6.56; Ta -3.77 0.47 6.52; Ta 0.53 3.98 6.50; Ta -2.75 3.09 6.47; Cu -3.82 -2.12 -6.33; Cu 0.02 -4.31 -6.44; Cu 3.81 -2.12 -6.42; Cu -3.77 2.28 -6.47; Cu 0.02 4.45 -6.45; Ta 4.07 -2.15 6.48; Ta -2.50 -3.90 6.51; Cu -2.53 -4.32 -6.38; Cu 2.54 4.47 -6.44; Cu 0.00 -1.44 -8.38; Cu 1.27 0.78 -8.42; Cu -1.27 0.83 -8.43; Cu -2.56 -1.36 -8.33; Cu 2.50 -1.40 -8.42; Ta 0.15 -0.84 8.86; Cu 0.00 2.99 -8.51; Ta 1.16 1.79 8.87; Ta -2.12 0.90 8.85; Cu -1.29 -3.61 -8.43; Cu 1.26 -3.57 -8.53; Cu 2.54 3.02 -8.48; Cu -3.78 0.85 -8.56; Cu -2.53 3.03 -8.60; Ta 3.44 0.02 8.84; Ta 2.42 -2.60 8.79; Ta -0.85 -3.47 8.81; Ta -1.12 3.53 8.79; Ta -3.13 -1.73 8.87; Cu -3.84 -3.58 -8.34; Cu 1.25 5.18 -8.54; Ta 2.18 4.41 8.82; Ta -4.39 2.66 8.79; Cu -1.25 -0.72 -10.31; Cu 0.08 1.43 -10.49; Cu 1.17 -0.72 -10.51; Cu -2.56 -5.78 -8.52; Cu 2.56 1.59 -10.51; Cu -2.62 -2.79 -10.29; Cu -0.18 -2.95 -10.60; Cu -2.35 1.63 -10.69; Cu 3.66 -0.54 -10.46; Cu 2.49 -2.74 -10.59; Cu -3.65 -0.55 -10.62; Ta -0.49 1.38 11.17; Ta 1.82 -0.42 11.12; Cu 1.29 3.64 -10.61; Ta -1.46 -1.31 11.18; Cu -1.17 3.83 -10.68; Ta 0.80 -3.04 11.07; Ta 2.80 2.20 11.16; Ta -3.79 0.45 11.11; Ta 0.52 4.00 11.11; Ta -2.78 3.09 11.07; Cu -1.46 -5.11 -10.69; Cu -5.15 1.46 -10.68; Ta 4.08 -2.16 11.09; Ta -2.48 -3.94 11.12"}, "run_times": ["relaxations with the learned potential PET-MAD, which propose the guest's sites, 3 runs (108 to 138 atoms): 88 to 276 s each on 16 vCPUs (AMD EPYC, Intel Xeon).", "r²SCAN relaxation, 14 runs (108 to 138 atoms): 95 to 702 s each on 8 vCPUs (AMD EPYC, Intel Xeon).", "r²SCAN single point, with a search for lower electronic states, in the DFT code, 9 runs (108 to 138 atoms): 354 to 2,342 s each on 16 vCPUs (AMD EPYC, Intel Xeon).", "r²SCAN single point, with a search for lower electronic states, in the DFT code, 5 runs (108 to 139 atoms): 30 to 114 s each on one H200.", "PBEsol stresses of the perfect crystal, for its lattice, in the DFT code (1 atoms): 4 s on 16 vCPUs (AMD EPYC).", "PBEsol single point, with a search for lower electronic states, in the DFT code, 2 runs (108 atoms): 319 to 541 s each on 8 vCPUs (AMD EPYC).", "RPBE stresses of the perfect crystal, for its lattice, in the DFT code (1 atoms): 5 s on 16 vCPUs (AMD EPYC).", "RPBE single point, with a search for lower electronic states, in the DFT code, 2 runs (108 atoms): 466 to 658 s each on 8 vCPUs (AMD EPYC).", "PBEsol single point, with a search for lower electronic states, in the DFT code, 4 runs (138 to 139 atoms): 30 to 39 s each on one H200.", "PBEsol single point, with a search for lower electronic states, in the DFT code, 2 runs (138 atoms): 29 to 37 s each on one H100.", "RPBE single point, with a search for lower electronic states, in the DFT code, 5 runs (138 to 139 atoms): 34 to 53 s each on one H200.", "RPBE single point, with a search for lower electronic states, in the DFT code (138 atoms): 28 s on one H100.", "r²SCAN relaxation, 4 runs (138 to 139 atoms): 14 to 19 s each on one H200.", "r²SCAN relaxation (138 atoms): 499 s on 16 vCPUs (AMD EPYC).", "r²SCAN single point, with a search for lower electronic states, in the DFT code (138 atoms): 87 s on one H100."]}